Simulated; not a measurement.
{"formula": "Mg3AsN", "space_group": "Pm-3m", "property": "refractive index and optical absorption", "method": {"name": "r²SCAN by independent particles, moved to HSE06's gap, without excitons, local fields, phonons or spin–orbit coupling", "program": "dft", "known_error": "In our tests on 54 crystals with direct gaps over 1.2 eV, it missed the refractive index measured below the gap by 3% on average, while Abbe numbers were about a quarter too high, and absorption near the edge was often only half the measured."}, "notes": ["The onsets share the error of HSE06's gap. In our tests on 150 semiconductors to which it gave 1 to 4 eV, HSE06 missed the measured gap by 0.3 eV on average, and was up to about 1 eV too narrow in ionic ones.", "The remaining notes are on the crystal's structure and ground state.", "The gap in r²SCAN is typically 20 to 30% too narrow, by our tests."], "caution": "Some of these results are doubtful; see the notes after them.", "structure": {"cell": {"a": 4.204}, "sites": [["Mg", "3c", 0, 0.5, 0.5], ["As", "1a", 0, 0, 0], ["N", "1b", 0.5, 0.5, 0.5]], "relaxed_in": "r²SCAN", "starting_structure": "a calculated one from the Materials Project"}, "values": {"refractive_index_at_long_wavelengths": 2.89, "electronic_permittivity": 8.36, "refractive_index_at_589_nm": 3.26, "abbe_number": null, "onset_of_direct_absorption_at_1_per_μm_eV": 2.32, "onset_above_band_gap_eV": 0.01, "onset_of_direct_absorption_at_10_per_μm_eV": 2.74, "direct_absorption_at_589_nm_per_μm": 0, "efficiency_of_an_ideal_solar_cell_0.5_μm_thick_by_direct_absorption_percent": 15.8}, "ground_state": {"method": "r²SCAN", "program": "dft", "energy_above_hull_meV_per_atom": 0, "magnetic_order": "none"}, "notes_on_the_results": {"notes": ["Every transition is moved up by 0.22 eV, which makes the least direct gap 2.31 eV, as in HSE06. That is also its band gap.", "The transition across r²SCAN's least direct gap, at Γ, is allowed: its Kane energy 2|p|²/m is 3.39 eV, as a mean over polarisations. Several states lie at each end, and the Kane energy is summed over those at one end. Another strong transition lies only 0.15 eV higher, and isn't counted.", "Up to 9 eV, the mean ε₂, smoothed, has peaks of 17 at 4.4 eV and 12 at 6.2 eV.", "The index rises by 0.3897 from 656 to 486 nm, for an Abbe number of 5.8, which doesn't count, since the crystal absorbs at or near those wavelengths.", "Sunlight (AM1.5G) offers 8.9 mA/cm² above the band gap of 2.31 eV, of which a film 500 nm thick on a mirror, with no reflection at its front, absorbs 8.6. With only the radiative loss of a perfect absorber with that gap, a film's efficiency would be 15.8%.", "Spin–orbit coupling, which is left out, narrows the band gap by 0.07 eV, and may move the onsets by as much."]}, "run_times": {"this_property": ["HSE06 single point with band energies (5 atoms, 128 k-points, bands at 2 k-points): 7 s on 16 vCPUs (AMD EPYC).", "r²SCAN single point with independent-particle optics, 2 runs (5 atoms, 256 k-points): 4 s (1 k-point for the optics, 9 empty bands) and 9 s (17 empty bands) on 4 vCPUs (AMD EPYC).", "Together these used 2.7 vCPU-minutes."]}}